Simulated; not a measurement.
{"formula": "La4Co3Ni", "space_group": "Pmm2", "property": "relaxed structure and formation energy", "method": {"name": "r²SCAN", "program": "dft", "known_error": "On magnetic metals in our tests, it missed measured formation enthalpies by 0.08 eV per atom and volumes by 2% on average. Its competing phases and elements may have used any of our builds. Put on one zero, their energies agreed within 0.13 meV per atom in nine of ten, but about one magnetic run in fifty ended in another state."}, "notes": ["A learned potential took the relaxation's first steps, and DFT finished it. No distortion of lower symmetry was looked for, except any that an order of spins or orbitals brings, so the crystal may be unstable against one.", "The hull is built from a list of measured and predicted phases of these elements, in the same method. Most of those were relaxed by a learned potential and then loosely by DFT, which in a few left the potential's cell as it was.", "In our tests the cohesive energies of 22 transition metals missed by 0.4 eV per atom on average, and a compound carries its elements' errors in proportion.", "The states at the Fermi level are averaged over about 0.1 eV.", "A label such as La1 counts that element's sites, in the structure's order.", "The formation energy is relative to double hcp La, ferromagnetic fcc Co (lower in r²SCAN than its usual form) and ferromagnetic fcc Ni.", "Our list of phases has no other structure of this formula, so none was compared.", "r²SCAN puts the magnetic metals Cr, Fe and Co too low in energy beside many of their compounds, so one that has been made can seem unstable, most of all where that element is among its competing phases. In our tests, the formation energies of CoSb, Co₂P, Zr₂Co, HfCo₂, FeGe, FeSi and Cr₃Si lay about 0.1 to 0.2 eV per atom above measured ones, but those of Pt's alloys with Cr or Fe (CrPt₃, FePt, FePt₃ and Fe₃Pt) lay about as far below.", "r²SCAN can give a metal moments that are too large, or that the real one lacks, and can choose the wrong order."], "caution": "Some of these results are doubtful; see the notes after them.", "values": {"formation_energy_eV_per_atom": -0.018, "energy_above_hull_meV_per_atom": 100, "cohesive_energy_eV_per_atom": 4.34, "band_gap_eV": 0.0, "states_at_fermi_level_per_eV_per_atom": 0.67, "unenhanced_sommerfeld_coefficient_mJ_per_K2_per_mol_of_atoms": 1.58, "density_g_per_cm3": 6.71, "volume_Å3_per_atom": 24.46, "magnetic_order": "antiferromagnetic", "kind_of_order_is_decided_in_this_method": true, "net_moment_μB_per_formula_unit": 0.0, "dimensions_of_bonding": 3, "is_polar": true, "nearest_neighbours_Å": {"Co–Co": 2.25, "Co–Ni": 2.4, "La–Ni": 2.95, "La–Co": 2.99}, "neighbours": {"La1": "4 Ni at 2.95 Å, 2 Co at 3.04 Å and 10 La at 3.84 to 4.03 Å", "La2": "4 Co at 2.99 Å, 2 Ni at 3.13 Å and 10 La at 3.84 to 4.02 Å [1 more Co at 3.99 Å]", "La3": "7 Co (2 at 3.01, 4 at 3.03 and 1 at 3.87 Å) and 10 La at 3.91 to 4.02 Å", "La4": "6 Co (2 at 3.00 and 4 at 3.03 Å), 1 Ni at 3.79 Å and 10 La at 3.91 to 4.03 Å", "Co1 and Co2": "2 Co at 2.25 Å (122° apart) and 6 La at 3.00 to 3.03 Å", "Co3": "2 Ni at 2.40 Å (110° apart) and 7 La (4 at 2.99, 2 at 3.04 and 1 at 3.87 Å)", "Ni": "2 Co at 2.40 Å (110° apart) and 7 La (4 at 2.95, 2 at 3.13 and 1 at 3.79 Å)"}, "shortest_distances_of_other_pairs_Å": {"Ni–Ni": 3.92}, "lowest_mixture_of_other_formulas": [{"formula": "LaCo", "space_group": "P6_3/mmc", "share_of_atoms": 0.75, "formation_energy_eV_per_atom": -0.07, "structure_is_from": "our own calculations"}, {"formula": "LaNi", "space_group": "Cmcm", "share_of_atoms": 0.25, "formation_energy_eV_per_atom": -0.264, "structure_is_from": "the Materials Project"}], "energy_above_that_mixture_meV_per_atom": 100}, "structure": {"cell": {"a": 4.017, "b": 3.921, "c": 12.424}, "sites": [["La", "1a", 0, 0, 0], ["La", "1b", 0, 0.5, 0.2656], ["La", "1c", 0.5, 0, 0.4949], ["La", "1d", 0.5, 0.5, 0.7668], ["Co", "1a", 0, 0, 0.6752], ["Co", "1b", 0, 0.5, 0.5871], ["Co", "1c", 0.5, 0, 0.1832], ["Ni", "1d", 0.5, 0.5, 0.072]], "relaxed_in": "r²SCAN", "before_relaxation": {"source": "a calculated one from the Alexandria database", "space_group": "Pmm2", "cell": {"a": 3.927, "b": 3.944, "c": 11.614}, "sites": [["La", "1a", 0, 0, 0], ["La", "1b", 0, 0.5, 0.2766], ["La", "1c", 0.5, 0, 0.5012], ["La", "1d", 0.5, 0.5, 0.771], ["Co", "1a", 0, 0, 0.7029], ["Co", "1b", 0, 0.5, 0.5731], ["Co", "1c", 0.5, 0, 0.2059], ["Ni", "1d", 0.5, 0.5, 0.0732]]}}, "notes_on_the_results": {"notes": ["In its magnetic order, a distortion strains the crystal by up to 0.2% and shifts atoms by up to 0.01 Å, which is averaged out in the structure that is given."]}, "run_times": {"relaxation_and_ground_state": ["The learned potential PET-OMat, first guess at the structure, which DFT may not use (8 atoms): 9 s on 4 vCPUs (AMD EPYC).", "r²SCAN single point, 9 runs (8 atoms): from 22 s (270 k-points, light settings) to 59 s (270 k-points, spin-polarised, light settings) on 4 vCPUs (AMD EPYC), summing to 6.9 min.", "r²SCAN single point, 14 runs (spin-polarised): from 25 s (16 atoms, 120 k-points, light settings) to 72 s (16 atoms, 144 k-points, light settings) on 16 vCPUs (AMD EPYC), summing to 11 min.", "r²SCAN relaxation, with its SCF unconverged (8 atoms, 200 k-points, spin-polarised, 2 steps): 4.3 min on 16 vCPUs (AMD EPYC).", "r²SCAN relaxation (8 atoms, 200 k-points, spin-polarised, 14 steps): 18 min on 16 vCPUs (AMD EPYC).", "r²SCAN relaxation (16 atoms, 120 k-points, spin-polarised, 5 steps): 62 s on 16 vCPUs (AMD EPYC).", "r²SCAN single point with band energies (16 atoms, 216 k-points, bands at 180 k-points, spin-polarised): 3.1 min on 16 vCPUs (AMD EPYC).", "Together these used 10 vCPU-hours."]}}